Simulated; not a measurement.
{"formula": "DyNiBi", "space_group": "F-43m", "property": "effective masses", "method": {"name": "r²SCAN without spin–orbit coupling or phonons, as the bare bands' conductivity masses, averaged over each edge's carriers at 300 K", "program": "Our DFT code and BoltzTraP2 26.3.1", "known_error": "We have no test on the edges of a gap that may lie between d levels, whose masses depend strongly on the functional."}, "notes": ["The distance to the next band is the least at one k-point, among the states within 0.1 eV of the edge.", "Spin–orbit coupling on its heavy atoms can change the masses markedly.", "Real 4f levels, which are left out, can lie within the gap, and then take the place of a band edge.", "Spin–orbit coupling splits a degenerate valence top, and in our tests on nine cubic crystals made the holes' density-of-states mass 1.8 times lighter.", "The remaining notes are on the crystal's structure and ground state.", "Dy is calculated as trivalent, with its 4f electrons held in the core, so their moment and levels are left out. Its PAW file is pslibrary's, regenerated with an added f projector that was set by agreement with VASP.", "The ground state's band edges weren't searched for again with spin–orbit coupling, so its gap with that may be too wide. The ground state's two gaps alone don't show whether spin–orbit coupling has inverted the bands.", "Without spin–orbit coupling, the gap in r²SCAN of a compound of Pb, Bi or Po can be far wider than the real one, as it is in PbTe and Bi₂Te₃.", "The ground state's values with spin–orbit coupling are our DFT code's without it, plus the changes that VASP finds in r²SCAN, since our DFT code can't add it with our PAW files that hold 4f electrons in the core."], "caution": "Some of these results are doubtful; see the notes after them.", "values": {"electron_mass_mₑ": 0.6, "electron_density_of_states_mass_mₑ": 2.7, "effective_density_of_conduction_states_at_300_K_per_cm3": 1.1e+20, "conduction_bottom_at": "X", "distance_to_the_next_conduction_band_eV": 1.97, "hole_mass_mₑ": 0.28, "hole_density_of_states_mass_mₑ": 0.84, "effective_density_of_valence_states_at_300_K_per_cm3": 1.9e+19, "valence_top_at": "Γ", "distance_to_the_next_valence_band_eV": 0.0}, "structure": {"cell": {"a": 6.428}, "sites": [["Dy", "4a", 0, 0, 0], ["Ni", "4c", 0.25, 0.25, 0.25], ["Bi", "4b", 0.5, 0.5, 0.5]], "relaxed_in": "r²SCAN", "starting_structure": "a calculated one from the Materials Project"}, "ground_state": {"method": "r²SCAN", "program": "our DFT code", "energy_above_hull_meV_per_atom": 0, "magnetic_order_without_4f_moments": "none"}, "notes_on_the_results": {"notes": ["Three bands meet at the valence top.", "Spin–orbit coupling, which is left out, may take much of so narrow a gap or invert it, which would make these masses false."]}, "run_times": {"this_property": ["Our DFT code, r²SCAN single point with band energies, 6 runs (3 atoms, 7×7×7 k-mesh): from 8 s (bands at 35 k-points) to 17 s (bands at 320 k-points) on 4 vCPUs (AMD EPYC), summing to 72 s.", "BoltzTraP2, band interpolation and Boltzmann transport (3 atoms, 4 bands, 554 irreducible k-points): 27 s on 4 vCPUs (Intel Xeon).", "Together these used 6.6 vCPU-minutes."]}}